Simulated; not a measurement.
{"formula": "BaMn(SO4)2", "space_group": "C2/m", "property": "magnetic ground state among collinear orders", "method": {"name": "r²SCAN+U (U = 1.7 eV on Mn)", "program": "dft", "known_error": "On oxides and halides with a U in our tests, it told rightly whether a magnet has a net moment or is an antiferromagnet in 158 of 184, missed measured ordered moments by 0.3 μB on average, and gave an order to 10 of 11 that really have none. Its competing phases and elements may have used any of our builds. Put on one zero, their energies agreed within 0.13 meV per atom in nine of ten, but about one magnetic run in fifty ended in another state."}, "notes": ["The moments are spins alone, and a site's is that within a sphere whose radius is about 0.4 of its atom's shortest bond.", "In our tests on oxides of divalent Mn or Ni, the gap in r²SCAN with a U was mostly too narrow, by up to 1.8 eV."], "caution": "Some of these results are doubtful; see the notes after them.", "values": {"magnetic_order": "antiferromagnetic", "kind_of_order_is_decided_in_this_method": true, "net_moment_μB_per_formula_unit": 0.0, "site_moments_μB": {"Mn": [4.24, -4.24]}, "list_of_orders": [{"order": "spins opposed in half of the Mn–Mn pairs at 4.95 Å and none at 7.93 Å", "energy_meV_per_magnetic_atom": -1.8}, {"order": "the ground state's order (spins opposed in half of the Mn–Mn pairs at 4.95 Å and all at 7.93 Å)", "energy_meV_per_magnetic_atom": -1.8}, {"order": "spins opposed in all of the Mn–Mn pairs at 4.95 Å and all at 7.93 Å", "energy_meV_per_magnetic_atom": -0.2}, {"order": "spins opposed in all of the Mn–Mn pairs at 4.95 Å and none at 7.93 Å", "energy_meV_per_magnetic_atom": -0.2}, {"order": "parallel spins", "energy_meV_per_magnetic_atom": 0}]}, "structure": {"cell": {"a": 8.361, "b": 5.307, "c": 7.933, "beta": 94.72}, "sites": [["Ba", "2a", 0, 0, 0], ["Mn", "2c", 0, 0, 0.5], ["S", "4i", 0.3738, 0, 0.7182], ["O", "4i", 0.2461, 0, 0.5821], ["O", "4i", 0.3136, 0, 0.8896], ["O", "8j", 0.0245, 0.2717, 0.2947]], "relaxed_in": "r²SCAN+U (U = 1.7 eV on Mn)", "starting_structure": "a guess, made by putting other elements into a structure that a learned potential had relaxed, and scaling its cell"}, "ground_state": {"method": "r²SCAN+U", "program": "dft", "energy_above_hull_meV_per_atom": 19}, "notes_on_the_results": {"notes": ["By their coarse meshes of k-points, the list's energies can be several meV off.", "Spins are opposed in half of the Mn–Mn pairs at 4.95 Å and in all at 5.31 Å. The spins form alternating (1 1 −1) layers, 4.0 Å apart.", "This is the lowest state found from six collinear starts. The list's distances and energies, per Mn, are from rougher runs with fewer k-points, on the structure relaxed from parallel spins. With the full k-points, and relaxed only where that promised a gain, this state lies 1.8 meV per Mn below parallel spins. Relaxing this order promised next to no gain, so its structure is the one to which the parallel start relaxed. The list leaves out further states, from 0.0 up."]}}